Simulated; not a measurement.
{"formula": "Hf3ZrO8", "space_group": "I-42m", "property": "Seebeck coefficient against doping and temperature", "of": {"carriers": "holes"}, "method": {"name": "Boltzmann equation at a constant relaxation time, on HSE06's bands with spin–orbit coupling, as our own script fitted them to its levels and r²SCAN's", "program": "The DFT code and BoltzTraP2 26.3.1"}, "notes": ["BoltzTraP2 interpolated the bands from 208 k-points that symmetry leaves distinct, and misses further points near the edges by about 3 meV.", "Each mass is that of one parabolic band with as many holes and the same conductivity or Seebeck coefficient.", "The values without an axis are for grains of all orientations side by side.", "While one sign of carrier conducts, the coefficient depends on how the relaxation time changes with energy, and not on its length. The second set of values has scattering in proportion to the density of states, which in doped crystals missed measurements by more, nearly always falling short, and sometimes had the wrong sign.", "Doping only moves the Fermi level in the static crystal's bands, which is crude at 10²¹ per cm³. Phonon drag and polarons are left out, and whether the crystal can be so doped or so heated isn't calculated.", "The remaining notes are on the crystal's structure and ground state.", "The gap in r²SCAN is typically 20 to 30% too narrow, by our tests."], "caution": "Some of these results are doubtful; see the notes after them.", "structure": {"cell": {"a": 5.067, "c": 10.419}, "sites": [["Hf", "2a", 0, 0, 0], ["Hf", "4d", 0, 0.5, 0.25], ["Zr", "2b", 0, 0, 0.5], ["O", "8i", 0.2487, 0.2487, 0.0985], ["O", "8i", 0.2498, 0.2498, 0.3478]], "relaxed_in": "r²SCAN", "starting_structure": "an ordered model of a disordered alloy, made by putting other elements into a structure from the Materials Project or the Crystallography Open Database and relaxing it with the learned potential PET-OMat"}, "values": {"net_doping_per_cm3": [1e+18, 1e+19, 1e+20, 1e+21], "seebeck_coefficient_microvolt_per_K": {"300 K": [760, 562, 367, 190], "600 K": [856, 658, 460, 266], "900 K": [898, 700, 502, 305]}, "seebeck_coefficient_with_scattering_by_density_of_states_microvolt_per_K": {"300 K": [630, 432, 243, 107], "600 K": [782, 584, 388, 208], "900 K": [852, 654, 456, 265]}, "seebeck_coefficient_by_axis_microvolt_per_K": {"a": {"300 K": [738, 540, 347, 176], "600 K": [845, 647, 449, 257], "900 K": [892, 694, 496, 299]}, "c": {"300 K": [807, 608, 410, 213], "600 K": [873, 675, 477, 279], "900 K": [907, 709, 511, 312]}}, "conductivity_over_relaxation_time_1e18_per_ohm_m_s": {"300 K": [0.016, 0.16, 1.5, 14], "600 K": [0.013, 0.13, 1.3, 12], "900 K": [0.011, 0.11, 1.1, 11]}, "conductivity_over_relaxation_time_by_axis_1e18_per_ohm_m_s": {"a": {"300 K": [0.016, 0.16, 1.6, 13], "600 K": [0.011, 0.11, 1.1, 11], "900 K": [0.0097, 0.097, 0.97, 9.5]}, "c": {"300 K": [0.015, 0.15, 1.5, 16], "600 K": [0.015, 0.15, 1.5, 15], "900 K": [0.014, 0.14, 1.4, 14]}}, "fermi_level_below_the_valence_band_top_eV": {"300 K": [-0.15, -0.09, -0.03, 0.04], "600 K": [-0.38, -0.26, -0.14, -0.01], "900 K": [-0.62, -0.44, -0.26, -0.08]}, "conductivity_mass_in_electron_masses": {"300 K": [1.8, 1.8, 1.8, 2.0], "600 K": [2.2, 2.2, 2.2, 2.3], "900 K": [2.5, 2.5, 2.5, 2.5]}, "seebeck_mass_in_electron_masses": {"300 K": [7.9, 7.9, 8.1, 8.8], "600 K": [8.3, 8.3, 8.3, 8.3], "900 K": [7.7, 7.7, 7.7, 7.6]}, "highest_power_factor_over_relaxation_time_1e10_W_per_m_K2_s": {"300 K": 52, "600 K": 87, "900 K": 100}, "doping_at_that_power_factor_per_cm3": {"300 K": 1e+21, "600 K": 1e+21, "900 K": 1e+21}, "seebeck_coefficient_at_that_power_factor_microvolt_per_K": {"300 K": 190, "600 K": 266, "900 K": 305}, "gap_of_these_bands_eV": 6.16}, "ground_state": {"method": "r²SCAN", "program": "dft", "energy_above_hull_meV_per_atom": 43, "magnetic_order": "none"}, "notes_on_the_results": {"notes": ["The bands are r²SCAN's, corrected by a fit to HSE06's own levels at 38 k-points. Near the edges the fit misses a point that is left out of it by about 4 meV, on average.", "The bands have a gap of 6.16 eV, against a gap of 5.04 eV in r²SCAN with spin–orbit coupling.", "Within 0.3 eV of their top, the valence bands have maxima at the zone-boundary point k = (0, 0, 1) (one valley, shared by 2 bands), at a point near k = (0.44, 0.01, 0) (4 valleys, 0.03 eV lower), at Γ (one valley, 0.04 eV lower), at Γ (one valley, shared by 3 bands, 0.06 eV lower) and further off at other points. Here k is in the reciprocal axes of the conventional cell. Valleys with a barrier of under 15 meV between them count as one.", "The highest power factor is sought among the dopings of 10¹⁷ to 10²¹ per cm³ that give the coefficient the carriers' own sign, and leave the Fermi level within 0.5 eV of the gap. At 300, 600 and 900 K it is still rising at one of those limits."], "on_the_method": {"known_error": "In our only tests with gaps over 1 eV in r²SCAN, on three oxides and TiCoSb, whose gaps reach 2.2 eV, it fell short of all 14 measured coefficients, typically by a third."}}, "run_times": {"this_property": ["r²SCAN+SOC single point with band energies, 4 runs (12 atoms, 75 k-points): from 17 s (bands at 41 k-points) to 28 s (bands at 84 k-points) on 16 vCPUs (AMD EPYC), summing to 89 s.", "r²SCAN+SOC single point with band energies, 3 runs (12 atoms, 75 k-points): from 19 s to 26 s (both of those: bands at 8 k-points) on 4 vCPUs (AMD EPYC), summing to 70 s.", "Gaussian-process model of a hybrid's correction to the bands, 3 runs: 2 to 3 s each on 4 vCPUs (AMD EPYC), summing to 7 s.", "HSE06+SOC single point with band energies, 2 runs (12 atoms, 32 k-points, light settings): 1.9 min (bands at 12 k-points) and 3.1 min (bands at 18 k-points) on 16 vCPUs (AMD EPYC).", "BoltzTraP2, band interpolation and Boltzmann transport (12 atoms, 32 bands, 208 irreducible k-points): 17 s on 4 vCPUs (AMD EPYC).", "BoltzTraP2, band interpolation and search for valleys (12 atoms, 32 bands, 208 irreducible k-points): 5 s on 4 vCPUs (AMD EPYC).", "Together these used 1.8 vCPU-hours."]}}